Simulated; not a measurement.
{"formula": "Sn6Te3Se2S", "space_group": "C2/m", "property": "orbital make-up of the electronic states", "method": {"name": "r²SCAN+rVV10, with Löwdin's projections of the states", "program": "our DFT code", "known_error": "In our tests on 61 crystals, our DFT code and VASP agreed within 0.05 eV on a centre and 1 point on a share nine times in ten, but another choice of orbitals often changes a share by 10 to 60% of itself, and typically moves a centre by 0.1 eV, or by 0.3 for an early metal's d and 0.7 for a metal's p."}, "notes": ["Our DFT code projects the states on free atoms' orbitals, made orthogonal by Löwdin's method, and our own script averages over energy, so counts and shares are approximate.", "A shell's centre is the mean energy of the middle 80% of its filled states, over all its element's atoms, and its marks are the means around their 10% and 90% points. Its count includes its share of the bonds, so a formally empty shell has one too.", "Energies are from the Fermi level, and states are counted down to −17 eV. A shell may have gaps between its marks, so its centre is a mean and needn't be a level. Weight in a distant band can pull a mark far out, and the centre too.", "Densities of states are of both spins, and are converged to about 5%, except beside narrow peaks and in dips. Those at the Fermi level are averaged over about 0.1 eV, so beside a steep edge they take in its tail.", "The rest of the states lies in shells that aren't named, such as most elements' outer s, or in no orbital, as between the atoms.", "These states are calculated without spin–orbit coupling, which would split Se 4p, Sn 5p and Te 5p.", "The remaining notes are on the crystal's structure and ground state.", "The ground state's two gaps alone don't show whether spin–orbit coupling has inverted the bands."], "caution": "The crystal's structure or ground state is in some doubt; see the notes after the results.", "structure": {"cell": {"a": 7.511, "b": 13.012, "c": 7.471, "beta": 109.6}, "sites": [["Sn", "4i", 0.25, 0, 0.7309], ["Sn", "8j", 0.2399, 0.3365, 0.7296], ["Te", "2a", 0, 0, 0], ["Te", "4g", 0, 0.3307, 0], ["Se", "4h", 0, 0.1659, 0.5], ["S", "2d", 0, 0.5, 0.5]], "relaxed_in": "r²SCAN+rVV10", "starting_structure": "a calculated one from the Alexandria database"}, "values": {"filled_shells": {"Sn 5s": {"electrons_per_atom": 1.9, "centre_eV": -6.59, "lower_mark_eV": -9.5, "upper_mark_eV": -1.4}, "Sn 5p": {"electrons_per_atom": 1.8, "centre_eV": null, "lower_mark_eV": null, "upper_mark_eV": -1.7}, "Te 5s": {"electrons_per_atom": 1.8, "centre_eV": -11.89, "lower_mark_eV": -12.6, "upper_mark_eV": -8.0}, "Te 5p": {"electrons_per_atom": 4.3, "centre_eV": -3.38, "lower_mark_eV": -7.0, "upper_mark_eV": -1.4}, "Se 4p": {"electrons_per_atom": 4.5, "centre_eV": -3.74, "lower_mark_eV": -7.1, "upper_mark_eV": -1.4}, "S 3p": {"electrons_per_atom": 4.6, "centre_eV": -3.89, "lower_mark_eV": -7.1, "upper_mark_eV": -1.6}}, "states_at_the_fermi_level_per_eV_per_atom": 0.004, "mean_states_per_eV_per_atom_in_ranges_from_the_fermi_level": {"−1.5 to 0 eV": 0.31, "−0.3 to 0 eV": 0.009, "0 to 0.3 eV": 0.033, "0 to 1.5 eV": 0.46}, "shares_at_the_fermi_level_percent": {"Sn 5p": 54, "Sn 5s": 11, "Te 5p": 9, "Te 5s": 7, "Se 4p": 6, "S 3p": 3, "the rest": 10}, "states_at_the_fermi_level_per_eV_per_atom_of_its_element": {"Sn 5s": 0.001, "Sn 5p": 0.005, "Te 5s": 0.001, "Te 5p": 0.002, "Se 4p": 0.002, "S 3p": 0.001}}, "ground_state": {"method": "r²SCAN+rVV10", "program": "our DFT code", "energy_above_hull_meV_per_atom": 42, "magnetic_order": "none"}, "notes_on_the_results": {"notes": ["Part of Sn 5p lies far down, among the s bands, which pull its lower mark down to −12.2 eV, and can pull its centre too, which comes out at −4.57 eV, so neither is given as a value.", "Within 1.5 eV of the Fermi level the density of states, per eV and atom and averaged over about 0.1 eV, is highest (0.75) at +0.75 eV. Within 1.5 eV of the Fermi level it is lowest (0.004) at −0.05 eV.", "The remaining notes are on the crystal's structure and ground state.", "The ground state's bands, in r²SCAN+rVV10, touch or overlap only slightly, and that functional can close a real gap."]}, "run_times": {"this_property": ["Our DFT code, r²SCAN+rVV10 single point with density of states (12 atoms, 100 k-points, 1,210-point k-mesh for the density of states): 53 s on 16 vCPUs (AMD EPYC)."]}}